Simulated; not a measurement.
{"formula": "InAl3Sb4", "space_group": "P-43m", "property": "lattice thermal conductivity", "of": {"temperature_K": 600}, "method": {"name": "the phonons' Boltzmann equation with three-phonon, four-phonon and isotope scattering, and wave-like tunnelling between branches, on forces from r²SCAN+rVV10", "program": "The DFT code, phono3py 4.13 and FourPhonon 1.3, with our own scripts for the force constants", "known_error": "In our test of r²SCAN near 300 K on 44 crystals that are bonded in three dimensions, it lay typically 13% above single crystals' measured values and 50% above polycrystals', and one in ten was off by a factor of 2."}, "notes": ["The conductivity is the ordered model's. Scattering by disorder is left out, so the disordered alloy's may be several times lower, above all where it mixes unlike masses.", "The conductivity is a mean over directions, for the perfect lattice as it is at 0 K, whether or not that survives to this temperature.", "The force constants were fitted to the forces in 78 randomly displaced supercells, with Born charges found by perturbation theory with r²SCAN.", "The strongest bonds set the cubic forces' share, which says little of a loosely held atom.", "The carriers' medians are weighted by the heat that each mode carries, and that of the free path needn't be the product of the other two. These medians follow whichever modes still carry the heat, so more scattering can raise them.", "Branches are counted from the lowest at each wavevector.", "The phonons' mesh has 1,331 wavevectors, and a listed mode's share of the heat is that of all its equivalent wavevectors together. The modes nearest Γ also stand for the longer waves that the mesh misses, so their shares, and those of the lowest frequencies, depend on the mesh. The four-phonon rates are sampled at random, so the lifetime and share of a mode that is scattered mostly that way can be far off.", "Tunnelling between branches is in the conductivity, and is left out of the shares of the heat and of the medians. Tunnelling isn't calculated again for any figure in grains, with one isotope or without four-phonon scattering.", "The grains' walls are taken to scatter every phonon.", "Wavevectors q are in the reciprocal axes of the conventional cell.", "The values leave out spin–orbit coupling.", "The remaining notes are on the crystal's structure and ground state.", "Without spin–orbit coupling, a narrow gap in r²SCAN+rVV10 of a compound of Sb, Te, Hg or Tl can be too wide as well as too narrow.", "With spin–orbit coupling a gap in r²SCAN+rVV10 is usually too narrow, so it needn't be nearer the real one than the gap without."], "values": {"conductivity_W_per_m_K": 8.8, "isotopically_pure_conductivity_W_per_m_K": 8.9, "conductivity_in_100_nm_grains_W_per_m_K": 4.3, "lattice_thermal_diffusivity_mm2_per_s": 6.6, "isochoric_heat_capacity_MJ_per_m3_K": 1.33, "heat_carriers": {"median_free_path_nm": 120, "median_speed_km_per_s": 2.2, "median_lifetime_ps": 53, "percent_of_heat_capacity_that_carries_half_the_heat": 1.2}, "frequency_below_which_heat_is_carried_cm-1": {"50%": 37, "90%": 91}, "percent_of_heat_by_frequency_cm-1": {"0 to 20": 16, "20 to 40": 38, "40 to 60": 17, "60 to 80": 13, "80 to 100": 7, "100 to 120": 4, "over 120": 4}, "percent_of_heat_by_branch": {"1": 26, "2": 25, "3": 19, "4": 2, "5": 3, "6": 5, "7 to 24": 21}, "modes_that_carry_the_most_heat": [{"branch": 3, "at": "q = (1/11, 1/11, 0)", "equivalent_wavevectors": 12, "frequency_cm-1": 31, "speed_km_per_s": 4.2, "lifetime_ps": 120, "percent_of_heat": 6.0}, {"branch": 3, "at": "q = (1/11, 0, 0)", "equivalent_wavevectors": 6, "frequency_cm-1": 20, "speed_km_per_s": 4.1, "lifetime_ps": 200, "percent_of_heat": 5.6}, {"branch": 1, "at": "q = (1/11, 0, 0)", "equivalent_wavevectors": 6, "frequency_cm-1": 13, "speed_km_per_s": 2.7, "lifetime_ps": 320, "percent_of_heat": 3.7}, {"branch": 2, "at": "q = (1/11, 0, 0)", "equivalent_wavevectors": 6, "frequency_cm-1": 13, "speed_km_per_s": 2.7, "lifetime_ps": 320, "percent_of_heat": 3.7}, {"branch": 1, "at": "q = (2/11, 1/11, 0)", "equivalent_wavevectors": 24, "frequency_cm-1": 24, "speed_km_per_s": 2.4, "lifetime_ps": 120, "percent_of_heat": 3.2}, {"branch": 1, "at": "q = (1/11, 1/11, 0)", "equivalent_wavevectors": 12, "frequency_cm-1": 13, "speed_km_per_s": 2.0, "lifetime_ps": 280, "percent_of_heat": 3.0}, {"branch": 2, "at": "q = (1/11, 1/11, 0)", "equivalent_wavevectors": 12, "frequency_cm-1": 19, "speed_km_per_s": 2.7, "lifetime_ps": 130, "percent_of_heat": 2.7}, {"branch": 2, "at": "q = (2/11, 1/11, 0)", "equivalent_wavevectors": 24, "frequency_cm-1": 29, "speed_km_per_s": 2.4, "lifetime_ps": 99, "percent_of_heat": 2.5}], "heat_capacity_weighted_anharmonic_linewidth_percent_of_frequency": 1.0, "cubic_forces_at_classical_thermal_displacements_percent_of_harmonic": 24, "four_phonon_percent_of_heat_carrying_phonons_scattering": 26, "tunnelling_percent_of_conductivity": 1}, "structure": {"cell": {"a": 6.245}, "sites": [["In", "1a", 0, 0, 0], ["Al", "3c", 0, 0.5, 0.5], ["Sb", "4e", 0.2582, 0.2582, 0.2582]], "relaxed_in": "r²SCAN+rVV10", "starting_structure": "an ordered model of a disordered alloy, made by putting other elements into a structure from the Materials Project or the Crystallography Open Database and relaxing it with the learned potential PET-OMat"}, "ground_state": {"method": "r²SCAN+rVV10", "program": "dft", "energy_above_hull_meV_per_atom": 6, "magnetic_order": "none"}, "notes_on_the_results": {"notes": ["The conductivity would be 52% higher without four-phonon scattering, and 1% lower in the relaxation-time approximation. The rise without four-phonon scattering is more than those collisions' share suggests, partly since it rests on modes with little other scattering, which are sampled coarsely.", "Our own correction for the longest sound waves, which phono3py's mesh samples poorly, gives 11% of the conductivity.", "A separate calculation of its harmonic spectrum, by frozen waves, found no imaginary mode at its own wavevectors."]}, "run_times": {"this_property": ["Drawing of randomly displaced supercells: 1 s on 4 vCPUs (AMD EPYC).", "r²SCAN+rVV10 single point, 70 runs: from 5 s (40 atoms, 4 k-points) to 17 s (40 atoms, 18 k-points) on 16 vCPUs, summing to 10 min.", "r²SCAN+rVV10 single point, 12 runs (24 atoms): from 11 s to 17 s (both of those: 2×2×2 k-mesh) on 4 vCPUs (AMD EPYC), summing to 2.8 min.", "r²SCAN DFPT permittivity and Born charges with their ground state (8 atoms, 5×5×5 k-mesh, 7×7×7 k-mesh for the density and further k-points of its own for the field's response): 26 s on 16 vCPUs (AMD EPYC).", "phono3py and FourPhonon, phonon Boltzmann transport with three-phonon scattering and randomly sampled four-phonon processes, after a fit of force constants to given forces (8 atoms, 1,331 three-phonon q-points): 53 s on 16 vCPUs (Intel Xeon).", "Together these used 3.3 vCPU-hours."]}}